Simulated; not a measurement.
{"molecule": "SnClI2", "what": "The cross section and rate for the ionisation of chlorodiiodotin by electrons, with its polarisability, in the gas", "formula": "ClI2Sn", "about": "Each species is calculated as one molecule in vacuum, in its lowest form found. Molecules are chosen to fill series, and some have never been made.", "series": ["The ions of MClI2, in the gas", "The ions of SnI2X, in the gas", "The ions of SnClX2, in the gas", "The ions of SnClₙI2, in the gas", "The ions of SnCl₃₋ₙIₙ, in the gas", "The ions of SnClIₙ, in the gas"], "method": {"structure": "The lowest form found of the neutral, a doublet, from starts that the learned potential OrbMol-v2 proposed. It was relaxed in ωB97X-D3(BJ), in PySCF.", "cross_section": "The binary-encounter-Bethe (BEB) model of Kim and Rudd (Phys. Rev. A 50, 3954), a formula with no fitted constant, on the binding and kinetic energies of Hartree–Fock orbitals from PySCF 2.15.1. Those are in def2-TZVP. The level with the largest share (89%) of the orbital that ωB97X-D3(BJ)'s ion lacks is moved to ωB97M-V's vertical ionisation energy, as is any that lies above that, and the others keep Hartree–Fock's energies, which are often too deep. The rates depend strongly on those levels, so they're rougher than the peak. It's the total over all the ions that a collision gives, but leaves out excitation followed by autoionisation. Orbitals of like energies are listed together. Atoms beyond Ne have that basis uncontracted, and SBKJC core potentials, after Huo and Kim (Chem. Phys. Lett. 319, 576). Ionisation from those cores is left out.", "on_G₀W₀'s_levels": "The same sum, on ωB97X-D3(BJ)'s orbitals in that basis, with their binding energies from PySCF's G₀W₀ (density-fitted, by analytic continuation), and with no level moved. Each estimates a band of the photoelectron spectrum, without spin–orbit coupling, though beyond about 20 eV a real band often breaks up into satellites. Levels that DFT puts deeper than 40 eV only keep DFT's energies, and are marked so. A level's make-up is Löwdin's, in the free atoms' orbitals. Each spin has levels of its own, which only roughly stand for the ion's multiplets.", "dipole_and_polarisability": "ωB97M-V without its VV10 term, in PySCF, with all electrons in x2c-TZVPPall and diffuse functions. The polarisability is the electronic part alone, from the dipole in small static fields."}, "checks_against_measurements": ["On 13 measured peak cross sections of main-group molecules (etchants, CO2 and halides of Si, Ga, Ge and Sn), BEB on Hartree–Fock's levels is off by a mean of 1.54 Å² (20.6%), and it misses the limits that were set beforehand (20% in values, 50% in their differences, and 85% of those with the right sign). Its mean signed error is -9.8%, and its largest is 3.71 Å². Its differences between related molecules are 38% off, and 10 of the 11 that are clearly not zero have the right sign. On those 13, BEB on G₀W₀'s levels is off by 22.7%, and misses the limits too. On 7 more (alcohols, oxides of nitrogen and C2H2), which are too few to judge, the two are off by 12.5% and 20.6%, or 16.1% and 19.5% with a rough value for SiMe4.", "The rates, and the cross sections away from the peak, aren't checked.", "On 240 measured photoelectron bands up to 20 eV, of 50 small closed-shell molecules with no metal (matched in order), G₀W₀ is off by a mean of 0.24 eV (1.6%) and at most 1.0 eV, which passes the limit of 3% that was set beforehand. On 58 measured first bands of closed shells, many with heavy atoms, G₀W₀ is off by a mean of 0.15 eV (1.3%) and at most 0.5 eV, which passes the limit of 3% that was set beforehand. Radicals' aren't checked.", "On 16 measured polarisabilities (of hydrides, halides, three metallocenes and OsO4), ωB97M-V is off by a mean of 0.31 Å³ (3.6%), which passes the limit of 6% that was set beforehand, as do its trends. It had no case like this one, so this counts as unchecked."], "vertical_ionisation_energy_eV": {"ωB97M-V": 8.66, "PBE0-D3(BJ)": 8.56, "r²SCAN-D4": 8.56, "B2GP-PLYP-D3(BJ)": 8.52, "CCSD(T)": 8.51}, "Hartree–Fock_orbitals_[binding_eV,kinetic_eV,electrons]": [[9.4, 14.6, 1, "moved to the ionisation energy"], [10.5, 13.4, 3], [10.8, 13.5, 3], [11.0, 12.4, 1], [11.4, 12.8, 1], [11.5, 15.6, 1], [12.1, 17.1, 1], [12.9, 21.2, 1], [13.2, 19.6, 2], [13.3, 17.2, 2], [13.8, 18.0, 1], [16.7, 13.3, 1], [17.7, 12.0, 1], [24.5, 10.2, 2], [25.0, 9.4, 2], [29.4, 13.9, 2]], "BEB_cross_section_Å²": {"10 eV": 0.194, "12 eV": 1.34, "15 eV": 4.42, "20 eV": 8.91, "30 eV": 13.9, "50 eV": 16.8, "70 eV": 16.6, "100 eV": 15.2, "200 eV": 11.1, "500 eV": 6.09, "1000 eV": 3.59}, "its_peak": {"eV": 56, "Å²": 16.9}, "BEB_rate_coefficient_for_Maxwellian_electrons_m³_per_s": {"kT = 2 eV": {"value": 7.3e-16, "with_the_methods'_highest_and_lowest_ionisation_energies": [7.3e-16, 7.5e-16]}, "kT = 3 eV": {"value": 5.5e-15, "with_the_methods'_highest_and_lowest_ionisation_energies": [5.5e-15, 5.6e-15]}, "kT = 5 eV": {"value": 3.2e-14, "with_the_methods'_highest_and_lowest_ionisation_energies": [3.2e-14, 3.2e-14]}, "kT = 10 eV": {"value": 1.5e-13, "with_the_methods'_highest_and_lowest_ionisation_energies": [1.5e-13, 1.5e-13]}}, "on_G₀W₀'s_levels": {"G₀W₀_levels_[binding_eV,kinetic_eV,electrons,make-up]": [[8.9, 15.2, 1, "45% I 5p, 23% Sn 5p"], [10.0, 13.7, 3, "99% I 5p"], [10.3, 14.0, 3, "91% I 5p"], [10.5, 13.2, 1, "84% I 5p"], [10.8, 13.7, 1, "76% I 5p"], [11.1, 17.8, 1, "50% I 5p, 41% Cl 3p"], [11.4, 19.2, 1, "56% Cl 3p, 41% I 5p"], [12.0, 20.2, 1, "83% Cl 3p"], [12.2, 19.1, 1, "75% Cl 3p"], [12.4, 17.1, 2, "50% Cl 3p, 30% I 5p"], [12.5, 15.6, 1, "43% I 5p, 37% Cl 3p"], [12.9, 18.0, 1, "53% Cl 3p, 27% I 5p"], [15.7, 12.6, 1, "38% Sn 5s, 23% Cl 3p"], [16.2, 11.9, 1, "45% Sn 5s, 20% I 5p"], [21.4, 10.2, 3, "86% I 5s"], [21.8, 9.7, 1, "81% I 5s"], [24.8, 13.8, 2, "85% Cl 3s"]], "BEB_cross_section_Å²": {"10 eV": 0.151, "12 eV": 1.78, "15 eV": 5.38, "20 eV": 10.2, "30 eV": 15.7, "50 eV": 18.6, "70 eV": 18.2, "100 eV": 16.6, "200 eV": 12.0, "500 eV": 6.56, "1000 eV": 3.85}, "its_peak": {"eV": 54, "Å²": 18.6}, "BEB_rate_coefficient_for_Maxwellian_electrons_m³_per_s": {"kT = 2 eV": 9e-16, "kT = 3 eV": 6.6e-15, "kT = 5 eV": 3.8e-14, "kT = 10 eV": 1.7e-13}, "agreement": "Its first level, at 8.88 eV, is 1% above ωB97M-V's vertical ionisation energy without its spin–orbit shift. Its peak is 10% above that on Hartree–Fock's levels, and its rate at kT = 3 eV is 21% above theirs."}, "in_ωB97M-V": {"dipole_moment_D": 1.64, "mean_polarisability_Å³": 19.7}, "atoms_in_ωB97X-D3(BJ)_Å": "Sn 0.000 0.000 0.000; Cl 1.928 1.144 0.622; I -1.223 1.478 -1.821; I 0.767 -2.300 -1.057", "run_times": ["ωB97X-D3(BJ) relaxations of a neutral species, with its vibrations, and its single points in four functionals and with spin–orbit coupling, and its ions at that structure, its Hartree–Fock orbitals and its dipole in small fields, in PySCF (4 atoms): 426 s on 8 vCPUs (AMD EPYC).", "ωB97X-D3(BJ) single points of a neutral and its cation, with the neutral's Hartree–Fock orbitals and G0W0 levels, in PySCF (4 atoms): 132 s on 4 vCPUs (Intel Xeon)."]}